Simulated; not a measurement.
{"formula": "C8H13N3O5", "space_group": "P2_1", "property": "Bader charges", "method": {"name": "r²SCAN+rVV10, with Bader's analysis of the density", "program": "our DFT code", "known_error": "In our tests on over 100 crystals, our DFT code's and VASP's mean charges of an element differed by 0.01 e in the median, and by about 0.3 e at most, in perchlorates, where our DFT code's match a calculation with all the electrons."}, "notes": ["Sites are numbered by element in the order of the structure's list, and are given only where an element's atoms differ by 0.05 e or more.", "A Bader charge is not an oxidation state: in a salt it's usually smaller, and in an alloy it also counts how the atoms share the space.", "Our own script averages the atoms' charges, and gives any maximum of the density on a bond between two like atoms of a non-metal or metalloid to those atoms.", "The remaining notes are on the crystal's structure and ground state.", "In a crystal of molecules, the gap in r²SCAN+rVV10 was typically 35 to 45% narrower than by G₀W₀ in our tests."], "structure": {"cell": {"a": 9.516, "b": 5.409, "c": 9.891, "beta": 107.26}, "sites": [["C", "2a", 0.075, 0, 0.1663], ["C", "2a", 0.1789, 0.42, 0.4769], ["C", "2a", 0.2299, 0.1028, 0.0101], ["C", "2a", 0.262, 0.3274, 0.624], ["C", "2a", 0.2807, 0.5762, 0.419], ["C", "2a", 0.2806, 0.7697, 0.1939], ["C", "2a", 0.3266, 0.5471, 0.7183], ["C", "2a", 0.4248, 0.6887, 0.6494], ["H", "2a", -0.0067, 0.7735, 0.2965], ["H", "2a", 0.0853, 0.531, 0.484], ["H", "2a", 0.1377, 0.2637, 0.4065], ["H", "2a", 0.1331, 0.095, 0.9182], ["H", "2a", 0.1941, 0.0138, 0.6928], ["H", "2a", 0.1615, 0.6535, 0.796], ["H", "2a", 0.2577, 0.2948, 0.0402], ["H", "2a", 0.3215, 0.0122, -0.0146], ["H", "2a", 0.3537, 0.2093, 0.6188], ["H", "2a", 0.3691, 0.4625, 0.4013], ["H", "2a", 0.3927, 0.4816, 0.8225], ["H", "2a", 0.4703, 0.8523, 0.7114], ["H", "2a", 0.515, 0.5685, 0.6415], ["O", "2a", 0.0267, 0.6439, 0.8862], ["O", "2a", 0.1667, 0.1903, 0.6824], ["O", "2a", 0.2144, 0.7121, 0.7306], ["O", "2a", 0.344, 0.7756, 0.5114], ["O", "2a", 0.395, 0.6885, 0.18], ["N", "2a", 0.0869, 0.8417, 0.2756], ["N", "2a", 0.2002, 0.9687, 0.125], ["N", "2a", 0.2041, 0.6789, 0.2829]], "relaxed_in": "r²SCAN+rVV10", "starting_structure": "a measured one from the Crystallography Open Database"}, "values": {"mean_charges_e": {"C": 0.83, "H": 0.19, "O": -1.21, "N": -1.02}, "charges_of_unlike_sites_e": {"C1": 1.98, "C2": 0.0, "C3": 0.34, "C4": 0.54, "C5": 0.88, "C6": 1.95, "C7": 0.52, "C8": 0.45, "H1": 0.55, "H2": 0.05, "H3": 0.05, "H4": 0.08, "H5": 0.65, "H6": 0.63, "H7": 0.07, "H8": 0.08, "H9": 0.05, "H10": 0.07, "H11": 0.05, "H12": 0.08, "H13": 0.03, "O1": -1.26, "O2": -1.22, "O3": -1.2, "O4": -1.1, "O5": -1.25, "N1": -0.91, "N2": -1.3, "N3": -0.84}, "mean_basin_volumes_Å3": {"C": 6.4, "H": 5.3, "O": 16.3, "N": 11.8}}, "ground_state": {"method": "r²SCAN+rVV10", "program": "our DFT code", "energy_above_hull_meV_per_atom": 217, "magnetic_order": "none"}, "notes_on_the_results": {"notes": ["The basins leave out 3% of the cell, where the density is under 0.001 electrons per bohr³.", "The remaining notes are on the crystal's structure and ground state.", "Its volume ends 6% smaller than in the measured structure from which it began. The calculation leaves out thermal and zero-point expansion."]}, "run_times": {"this_property": ["Our DFT code, r²SCAN+rVV10 single point with Bader charges (58 atoms, 80 k-points): 34 s on 16 vCPUs (AMD EPYC)."]}}